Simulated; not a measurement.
{"formula": "Mg30CoAlO32", "space_group": "P4/mmm", "property": "magnetic ground state among collinear orders", "method": {"name": "r²SCAN+U (U = 2.3 eV on Co)", "program": "dft", "known_error": "On oxides and halides with a U in our tests, it told rightly whether a magnet has a net moment or is an antiferromagnet in 158 of 184, missed measured ordered moments by 0.3 μB on average, and gave an order to 10 of 11 that really have none. Its competing phases and elements may have used any of our builds. Put on one zero, their energies agreed within 0.13 meV per atom in nine of ten, but about one magnetic run in fifty ended in another state."}, "notes": ["The moments are spins alone, and a site's is that within a sphere whose radius is about 0.4 of its atom's shortest bond.", "In our tests on oxides, the gap in r²SCAN with a U missed measured ones by 0.5 eV on average, and was about as often too wide as too narrow."], "caution": "Some of these results are doubtful; see the notes after them.", "structure": {"cell": {"a": 8.405, "c": 8.402}, "sites": [["Mg", "1a", 0, 0, 0], ["Mg", "1c", 0.5, 0.5, 0], ["Mg", "2e", 0, 0.5, 0.5], ["Mg", "2f", 0, 0.5, 0], ["Mg", "4j", 0.2488, 0.2488, 0], ["Mg", "4k", 0.2462, 0.2462, 0.5], ["Mg", "8s", 0.2468, 0, 0.2523], ["Mg", "8t", 0.2484, 0.5, 0.2499], ["Co", "1b", 0, 0, 0.5], ["Al", "1d", 0.5, 0.5, 0.5], ["O", "2g", 0, 0, 0.2384], ["O", "2h", 0.5, 0.5, 0.2638], ["O", "4i", 0, 0.5, 0.2505], ["O", "4l", 0.2527, 0, 0], ["O", "4m", 0.2647, 0, 0.5], ["O", "4n", 0.2532, 0.5, 0], ["O", "4o", 0.267, 0.5, 0.5], ["O", "8r", 0.2506, 0.2506, 0.2506]], "relaxed_in": "r²SCAN+U (U = 2.3 eV on Co)", "starting_structure": "a calculated one from the Materials Project"}, "values": {"magnetic_order": "ferromagnetic", "kind_of_order_is_decided_in_this_method": false, "net_moment_μB_per_formula_unit": 2.0, "magnetisation_T": 0.039, "site_moments_μB": {"Co": 1.84}}, "ground_state": {"method": "r²SCAN+U", "program": "dft", "energy_above_hull_meV_per_atom": 32}, "notes_on_the_results": {"notes": ["The lowest calculated mixture of competing phases rests on the fitted energy of Co, with which that metal's compounds are usually off by 0.1 eV for each of its atoms, and seldom by over 0.3. Alloys and other metal-rich compounds of Co are left out in r²SCAN+U, and one of them might lower the mixture.", "The magnetic order is undecided, since the lowest states are too close to rank with confidence. One of them has opposed spins and no net moment, and the values are for another. The spins lie 8.4 Å or more apart and hardly couple, so they would be paramagnetic at all but the lowest temperatures.", "No state is clearly lower than this one, of those found from seven collinear starts. With the full k-points, and relaxed only where that promised a gain, the best other state, in which the share of Co–Co pairs that are opposed is all at 8.40 Å, lies 0.1 meV per Co lower. That is so slight that parallel spins are shown by convention."]}}